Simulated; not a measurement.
{"formula": "La3FeO7", "space_group": "Cmcm", "property": "surface energy and band edges", "of": {"face": "(0 0 1)", "terminations": ["half a plane of O, with LaFe at 0.32 Å beneath it as cut", "half a plane of O, with La2O3 at 1.55 Å beneath it as cut"]}, "method": {"name": "r²SCAN on a slab", "program": "dft"}, "notes": ["The cut leaves half of one plane on each side, and a face that ends in a whole plane can have very different values.", "The cut breaks 17.1 La–O (2.40 to 2.73 Å) and 4.9 Fe–O (1.85 to 1.95 Å) bonds per nm², for the two new faces together.", "The slab's two sides differ, so its energy and stress are their means, and any pair of numbers is in the order of the terminations.", "The slab is bare and stoichiometric. A learned potential (PET-OMat) chose its cut.", "The remaining notes are on the crystal's structure and ground state.", "r²SCAN can choose the wrong magnetic order, or give one to a crystal that really has none."], "caution": "Some of these results are doubtful; see the notes after them.", "values": {"mean_surface_energy_J_per_m2": null, "ionisation_energy_eV": null, "electron_affinity_eV": null}, "structure": {"cell": {"a": 11.258, "b": 7.26, "c": 7.488}, "sites": [["La", "4a", 0, 0, 0], ["La", "8g", 0.2128, 0.3357, 0.25], ["Fe", "4b", 0, 0.5, 0], ["O", "4c", 0, 0.4225, 0.25], ["O", "8g", 0.1309, 0.0388, 0.25], ["O", "16h", 0.1176, 0.3266, 0.5427]], "relaxed_in": "r²SCAN", "starting_structure": "a guess, made by putting other elements into another crystal's structure, and relaxing or resizing it with learned potentials", "slab": {"atoms": 132, "thickness_A": 22.5, "surface_cell": {"a": 6.7, "b": 12.26, "gamma": 95.5}}}, "ground_state": {"method": "r²SCAN", "program": "dft", "energy_above_hull_meV_per_atom": 16, "magnetic_order": "ferromagnetic", "kind_of_order_is_decided_in_this_method": false}, "notes_on_the_results": {"notes": ["As cut, the slab seems to have an electric field inside, from a polar cut or from charge that passes between its sides, and it wasn't relaxed. Another termination of this face needn't have one. Such a field tilts a slab's levels, and makes its energy depend on its thickness. So its figures are unreliable, and none is given as a value.", "In r²SCAN+U (U = 2.5 eV on Fe) the crystal is a metal. Here it's relaxed and cut without the U, which our slabs keep only for closed shells, or for magnets with a clear gap. The slab's d or f electrons may still have settled in other orbitals than the crystal's, which isn't checked directly.", "The remaining notes are on the crystal's structure and ground state.", "The magnetic order is undecided, since the lowest states are too close to rank with confidence.", "The gap depends on the order: in r²SCAN and on the same k-points, another state, with opposed spins and no net moment, has a gap that is 0.05 eV wider.", "Without a U, the gap in r²SCAN of a compound with moments on an open d shell can be several times too narrow."], "on_the_method": {"known_error": "None applies, since it gives no value."}}, "run_times": {"this_property": ["The learned potential PET-OMat, first guess at the structure, which DFT may not use (22 atoms): 11 s on 4 vCPUs (AMD EPYC).", "The learned potential PET-OMat, screening and relaxations of candidate slabs, 3 runs (at most 96 atoms): from 2.7 min (1 face) to 11 min (12 faces) on 16 vCPUs (AMD EPYC), summing to 16 min.", "r²SCAN single point, 34 runs (spin-polarised): from 17 s (22 atoms, 5×5×5 k-mesh) to 21 min (132 atoms, 32 k-points, cell with vacuum) on 16 vCPUs (AMD EPYC), summing to 2.3 h.", "r²SCAN single point, 4 runs (132 atoms, spin-polarised, cell with vacuum): from 10 min (36 k-points) to 18 min (45 k-points) on 32 vCPUs (AMD EPYC), summing to 54 min.", "r²SCAN relaxation in a fixed cell, 12 runs (spin-polarised, cell with vacuum): from 78 s (44 atoms, 30 k-points, 2 steps) to 22 min (132 atoms, 18 k-points, 11 steps) on 16 vCPUs (AMD EPYC), summing to 68 min.", "HSE06 single point with band energies, 3 runs (22 atoms, 3×3×3 k-mesh, spin-polarised): from 43 s to 60 s (both of those: bands at 4 k-points) on 16 vCPUs (AMD EPYC), summing to 2.5 min.", "PBEsol+U single point, 6 runs (22 atoms, 8 k-points, spin-polarised): 11 to 17 s each on 4 vCPUs (AMD EPYC), summing to 88 s.", "PBEsol+U search for the lowest filling of the orbitals (22 atoms, 8 k-points, spin-polarised, light settings): 70 s on 4 vCPUs (AMD EPYC).", "r²SCAN single point with band energies (22 atoms, 3×3×3 k-mesh, bands at 1 k-point, spin-polarised): 17 s on 4 vCPUs (AMD EPYC).", "r²SCAN single point with band energies, 4 runs (spin-polarised): from 11 s (22 atoms, 64 k-points, bands at 1 k-point) to 7.8 min (132 atoms, 12 k-points, bands at 17 k-points, cell with vacuum) on 16 vCPUs (AMD EPYC), summing to 15 min.", "HSE06 single point, 5 runs (spin-polarised, cell with vacuum): from 3.1 min (44 atoms, 9 k-points) to 22 min (88 atoms, 6 k-points) on 16 vCPUs (AMD EPYC), summing to 74 min.", "Together these used 113 vCPU-hours.", "These runs were for 8 cuts of its faces together."]}}